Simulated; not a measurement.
{"material": "amorphous Ti₀.₉Si₀.₁O₂ on monolayer WSe₂", "family": "amorphous insulators on monolayer channels", "design": {"channel": "WSe2", "host": "Ti", "guest": "Si", "share": 0.1, "nitrogen": 0}, "what": "one periodic stack of amorphous Ti₀.₉Si₀.₁O₂ and monolayer WSe₂, with two interfaces", "formula": "Ti37W12H8O86Se24Si4", "method": "A stack is periodic, with one perfect trigonal prismatic sheet of 12 formula units between the two faces of a film of the insulator. The film was melted and quenched alone by the learned potential PET-MAD, with every mass set to 25 u, and four hydrogens on each face, which extra anions balance (two H₂O in an oxide). Restraints kept it within 21 Å, the anions apart, and each hydrogen on an anion near its face. That potential, with D3's dispersion, laid the sheet on the film and set the stack's height. Then r²SCAN+rVV10 relaxed its atoms for up to about eight steps at Γ, and r²SCAN at one other k-point lined up the sheet and the film's middle by the potentials at their atoms. The insulator's edges are medians over 6 cells of the glass alone, which PET-MAD quenched and r²SCAN relaxed. They are from PBE0 with 1/ε∞ of exact exchange, in one snapshot of PET-MAD's zero-point and 300 K vibrations. The sheet is cut from the 2H crystal, as r²SCAN+rVV10 relaxes that. Its edges are the free sheet's in HSE06, each moved as spin–orbit coupling moves r²SCAN's. The code is our DFT code, but for the crystal, the spin–orbit shifts and the glass's ε∞, which are VASP's.", "check_against_measurements": {"summary": "This method failed its check, against 20 barriers for holes by photoemission on MoS₂ and WS₂ of one or more layers. A change of insulator was 1.31 eV off (root mean square), where 0.5 was allowed and predicting no change gives 1.28. The values were 1.0 eV off, and the worst, one each of TiO₂ and ZnO, 2.5 eV. Three changes of channel on silica were 0.95 eV off, against 0.57. Six conduction edges by internal photoemission were from 0.4 eV too low to 1.4 eV too high. These figures are from before hydrogen was tethered to the anions in the melt. The channel's gap, which the barrier for electrons subtracts, is unchecked, as are the density, the permittivity and the bonds.", "properties": {}}, "caveats": ["The barriers rest on the dipoles of the film's faces, which the potential and the assumed amount of hydrogen set, and the standard errors leave that out. The potential feels no long-range field, and nothing keeps a film unpolarised. So a stack's barriers are for the film's middle, between faces whose own can differ by 2 eV. An insulator that is grown on a sheet may meet it quite differently, and its screening of the sheet's gap isn't included.", "A stack has a gap if r²SCAN gives it over 0.3 eV at its one k-point. The others are averaged in, and the mean is unsound if they are the majority.", "By our own rule, a cell is partly crystallised if its cations' strongest Bragg peak is over half a perfect crystal's. Glassy ones have 0.15 to 0.4 of it, and some lie between.", "The hybrid's gaps of these glasses can miss those of real films by about 2 eV either way. Silica's is 9.9 eV against a measured 8.9 (Afanas'ev and Stesmans, 2000).", "The quick quench leaves defects in some films, such as molecules of water, or silicon with under four anions."], "this_stack": {"electron_barrier_ev": 0.084, "hole_barrier_ev": 3.154, "r2scan_gap_at_one_k_point_ev": 1.236}, "mean_of_all_stacks": {"electron_barrier_ev": -0.277, "hole_barrier_ev": 3.514, "percent_with_a_gap": 93.75}, "partly_crystallised": false, "strongest_bragg_peak_of_the_cations": 0.267, "closest_pair_across_without_hydrogen": {"atoms": "Se–O", "angstrom": 3.03}, "hydrogens_on_no_anion": 0, "oxygens_with_two_or_more_hydrogens": 0, "silicons_with_under_four_anions": 0, "quench_ps": 14.1, "structure_from_learned_potential": {"lattice_angstrom": [[11.424, 0.0, 0.0], [-5.712, 9.894, 0.0], [0.0, 0.0, 24.869]], "sites_fractional": [["W", 0.1611, 0.664, 0.0683], ["Se", 0.8276, 0.3304, 0.0018], ["Se", 0.8284, 0.3302, 0.1358], ["W", 0.3287, 0.9992, 0.0683], ["Se", 0.9942, 0.6633, 0.0018], ["Se", 0.9959, 0.6638, 0.1358], ["W", 0.1613, 0.164, 0.0692], ["Se", 0.8278, 0.8299, 0.0021], ["Se", 0.8281, 0.8305, 0.1361], ["W", 0.3286, 0.4968, 0.0689], ["Se", 0.995, 0.1629, 0.0018], ["Se", 0.9943, 0.1636, 0.1359], ["W", 0.4963, 0.8314, 0.0684], ["Se", 0.1615, 0.4964, 0.0019], ["Se", 0.1599, 0.4957, 0.1345], ["W", 0.4946, 0.3306, 0.0696], ["Se", 0.1603, 0.9965, 0.0025], ["Se", 0.1615, 0.9969, 0.1357], ["W", 0.6616, 0.6638, 0.0692], ["Se", 0.3286, 0.3304, 0.0024], ["Se", 0.3276, 0.3305, 0.1362], ["W", 0.828, 0.9968, 0.0689], ["Se", 0.4953, 0.6634, 0.0019], ["Se", 0.4946, 0.6647, 0.1354], ["W", 0.6617, 0.1641, 0.0689], ["Se", 0.3289, 0.8312, 0.0016], ["Se", 0.3293, 0.8333, 0.1336], ["W", 0.8282, 0.4971, 0.0691], ["Se", 0.4953, 0.1656, 0.0024], ["Se", 0.4948, 0.1636, 0.136], ["W", 0.9937, 0.8294, 0.0691], ["Se", 0.6611, 0.4966, 0.0024], ["Se", 0.6619, 0.4975, 0.1363], ["W", 0.9933, 0.3287, 0.0684], ["Se", 0.6624, 0.9978, 0.0017], ["Se", 0.6615, 0.9971, 0.1359], ["Ti", 0.8111, 0.0512, 0.6999], ["O", 0.9218, 0.2744, 0.6773], ["O", 0.1411, 0.1112, 0.55], ["O", 0.5559, 0.4287, 0.4726], ["O", 0.5374, 0.1989, 0.7724], ["Ti", 0.9234, 0.3602, 0.7417], ["O", 0.314, 0.6483, 0.3375], ["O", 0.1263, 0.3476, 0.2772], ["Ti", 0.7876, 0.7795, 0.6108], ["O", 0.9259, 0.8402, 0.4276], ["Ti", 0.6467, 0.1602, 0.8273], ["Ti", 0.3041, 0.0051, 0.4877], ["Ti", 0.3106, 0.0989, 0.358], ["O", 0.9132, 0.3886, 0.583], ["Si", 0.606, 0.224, 0.6285], ["Ti", 0.171, 0.8795, 0.7587], ["O", 0.002, 0.0733, 0.8457], ["O", 0.8178, 0.215, 0.3738], ["Ti", 0.6434, 0.5954, 0.7282], ["O", 0.8761, 0.9652, 0.6498], ["O", 0.9094, 0.1717, 0.5674], ["Ti", 0.0284, 0.6971, 0.5355], ["O", 0.9387, 0.0791, 0.4543], ["Ti", 0.9674, 0.3378, 0.3192], ["O", 0.5757, 0.6909, 0.3498], ["O", 0.8707, 0.4881, 0.7113], ["O", 0.9445, 0.7137, 0.5999], ["O", 0.7711, 0.6765, 0.6727], ["O", 0.2529, 0.1628, 0.8859], ["O", 0.9275, 0.3581, 0.4748], ["O", 0.2287, 0.5409, 0.454], ["Ti", 0.2592, 0.2716, 0.5227], ["Ti", 0.5786, 0.964, 0.4601], ["O", 0.534, 0.8947, 0.5334], ["Ti", 0.844, 0.0476, 0.8187], ["O", 0.0848, 0.4604, 0.7732], ["O", 0.5522, 0.1759, 0.8817], ["O", 0.1466, 0.6403, 0.5494], ["O", 0.738, 0.1155, 0.4771], ["Si", 0.2063, 0.2912, 0.3886], ["Si", 0.2455, 0.6589, 0.6556], ["O", 0.5518, 0.6818, 0.7495], ["O", 0.4627, 0.0845, 0.6448], ["Si", 0.1607, 0.127, 0.8314], ["O", 0.1987, 0.1682, 0.3518], ["O", 0.8846, 0.8984, 0.5498], ["O", 0.8787, 0.5755, 0.4985], ["O", 0.8313, 0.4149, 0.3099], ["O", 0.097, 0.6711, 0.4509], ["O", 0.9022, 0.6279, 0.3861], ["O", 0.6527, 0.1433, 0.5867], ["O", 0.2977, 0.6841, 0.2268], ["O", 0.7663, 0.1213, 0.8609], ["Ti", 0.4635, 0.9498, 0.592], ["O", 0.4012, 0.5223, 0.2635], ["O", 0.161, 0.7374, 0.7965], ["O", 0.1662, 0.0071, 0.7992], ["O", 0.2248, 0.278, 0.4515], ["O", 0.6682, 0.252, 0.6891], ["O", 0.1125, 0.6731, 0.6633], ["O", 0.6812, 0.8581, 0.8502], ["Ti", 0.9919, 0.6087, 0.3227], ["O", 0.6192, 0.3606, 0.6061], ["O", 0.3265, 0.0355, 0.2939], ["Ti", 0.8598, 0.9078, 0.4752], ["O", 0.6707, 0.6354, 0.5565], ["O", 0.2306, 0.2693, 0.799], ["O", 0.7236, 0.5475, 0.7783], ["O", 0.3029, 0.6658, 0.7167], ["Ti", 0.5923, 0.4473, 0.5473], ["O", 0.3942, 0.7115, 0.8218], ["O", 0.0709, 0.5174, 0.2824], ["Ti", 0.694, 0.0814, 0.3193], ["O", 0.4723, 0.227, 0.3823], ["O", 0.565, 0.9092, 0.2937], ["Ti", 0.9897, 0.0789, 0.5904], ["O", 0.5637, 0.9913, 0.7858], ["Ti", 0.4865, 0.5182, 0.3241], ["O", 0.6037, 0.1697, 0.3071], ["Ti", 0.9513, 0.6615, 0.6729], ["O", 0.3408, 0.4241, 0.3668], ["O", 0.6408, 0.8001, 0.6088], ["O", 0.3697, 0.7892, 0.6264], ["O", 0.671, 0.3097, 0.5123], ["O", 0.1428, 0.7522, 0.3553], ["O", 0.1603, 0.3657, 0.544], ["O", 0.639, 0.9652, 0.3873], ["O", 0.7199, 0.3729, 0.4098], ["O", 0.1921, 0.5102, 0.6298], ["O", 0.6718, 0.8293, 0.4749], ["O", 0.338, 0.9529, 0.5535], ["Ti", 0.0379, 0.3374, 0.6156], ["O", 0.3667, 0.1805, 0.4932], ["Ti", 0.0609, 0.7983, 0.4177], ["Ti", 0.2266, 0.5423, 0.5269], ["O", 0.4789, 0.0506, 0.4603], ["O", 0.5581, 0.4214, 0.7082], ["Ti", 0.5772, 0.7468, 0.5404], ["O", 0.5935, 0.4434, 0.3115], ["O", 0.4169, 0.3805, 0.5607], ["O", 0.0215, 0.4893, 0.3804], ["O", 0.6449, 0.0133, 0.6871], ["O", 0.7655, 0.9298, 0.758], ["O", 0.2297, 0.9708, 0.4124], ["O", 0.0915, 0.2161, 0.6366], ["Ti", 0.6617, 0.3401, 0.3369], ["O", 0.4003, 0.7985, 0.4184], ["Ti", 0.5587, 0.8128, 0.791], ["Ti", 0.9072, 0.215, 0.4336], ["Ti", 0.8995, 0.4994, 0.435], ["O", 0.8926, 0.1741, 0.7642], ["O", 0.3359, 0.9515, 0.7281], ["Ti", 0.5164, 0.0665, 0.7216], ["Ti", 0.2235, 0.6539, 0.4046], ["O", 0.1113, 0.863, 0.498], ["O", 0.9452, 0.6886, 0.2698], ["Ti", 0.6762, 0.3803, 0.7447], ["Ti", 0.2544, 0.5493, 0.275], ["Ti", 0.8014, 0.2615, 0.5383], ["O", 0.0211, 0.8074, 0.7165], ["Ti", 0.2327, 0.6329, 0.7825], ["O", 0.0617, 0.2869, 0.3795], ["O", 0.8509, 0.1823, 0.2802], ["Ti", 0.5558, 0.2788, 0.456], ["O", 0.4067, 0.6197, 0.5382], ["Ti", 0.5056, 0.8016, 0.3529], ["O", 0.7834, 0.3227, 0.7931], ["H", 0.1514, 0.279, 0.2814], ["H", 0.8642, 0.6413, 0.2487], ["H", 0.4161, 0.0512, 0.285], ["H", 0.2404, 0.7232, 0.2305], ["H", 0.2093, 0.2697, 0.7618], ["H", 0.2151, 0.0982, 0.9149], ["H", 0.473, 0.1844, 0.8758], ["H", 0.6467, 0.8604, 0.8854]]}, "structure_after_r2scan": {"lattice_angstrom": [[11.424, 0.0, 0.0], [-5.712, 9.894, 0.0], [0.0, 0.0, 24.869]], "sites_fractional": [["W", 0.1273, 0.677, 0.0598], ["Se", 0.793, 0.3429, 0.9923], ["Se", 0.7939, 0.3432, 0.127], ["W", 0.2938, 0.0108, 0.0602], ["Se", 0.9604, 0.6766, 0.9926], ["Se", 0.9602, 0.6769, 0.1268], ["W", 0.1271, 0.1777, 0.0601], ["Se", 0.7939, 0.844, 0.9923], ["Se", 0.7939, 0.8438, 0.1268], ["W", 0.2943, 0.511, 0.06], ["Se", 0.9608, 0.1769, 0.9923], ["Se", 0.9601, 0.1772, 0.1271], ["W", 0.461, 0.8436, 0.0599], ["Se", 0.1275, 0.5105, 0.9925], ["Se", 0.1259, 0.5091, 0.1266], ["W", 0.4605, 0.3445, 0.0608], ["Se", 0.1275, 0.0108, 0.993], ["Se", 0.1266, 0.0102, 0.1271], ["W", 0.6278, 0.6771, 0.0595], ["Se", 0.2947, 0.3447, 0.9933], ["Se", 0.2933, 0.3443, 0.1277], ["W", 0.7941, 0.0106, 0.0597], ["Se", 0.4608, 0.6772, 0.9924], ["Se", 0.4625, 0.6775, 0.1267], ["W", 0.6271, 0.177, 0.0599], ["Se", 0.2943, 0.8443, 0.9927], ["Se", 0.2942, 0.8444, 0.1266], ["W", 0.7937, 0.5097, 0.0597], ["Se", 0.4598, 0.1784, 0.9939], ["Se", 0.4607, 0.177, 0.1276], ["W", 0.9601, 0.8436, 0.0596], ["Se", 0.6267, 0.5092, 0.9927], ["Se", 0.6283, 0.5114, 0.1274], ["W", 0.96, 0.3431, 0.0594], ["Se", 0.6271, 0.0104, 0.9926], ["Se", 0.6274, 0.0103, 0.1271], ["Ti", 0.7634, 0.9816, 0.6892], ["O", 0.9883, 0.3427, 0.681], ["O", 0.1591, 0.1149, 0.5539], ["O", 0.5733, 0.4326, 0.4788], ["O", 0.5316, 0.179, 0.7739], ["Ti", 0.9154, 0.3471, 0.7426], ["O", 0.3301, 0.6563, 0.3411], ["O", 0.1439, 0.3554, 0.2805], ["Ti", 0.8104, 0.7716, 0.614], ["O", 0.9432, 0.8424, 0.4327], ["Ti", 0.6384, 0.1331, 0.8261], ["Ti", 0.3215, 0.0069, 0.4954], ["Ti", 0.3274, 0.0989, 0.3643], ["O", 0.9381, 0.3933, 0.5834], ["Si", 0.6324, 0.2355, 0.6364], ["Ti", 0.1704, 0.8655, 0.7614], ["O", 0.9809, 0.0448, 0.8233], ["O", 0.8336, 0.2182, 0.3791], ["Ti", 0.6365, 0.5739, 0.7294], ["O", 0.8992, 0.9564, 0.6523], ["O", 0.925, 0.1697, 0.5731], ["Ti", 0.046, 0.6996, 0.5399], ["O", 0.9552, 0.0806, 0.4589], ["Ti", 0.9859, 0.3427, 0.3234], ["O", 0.5908, 0.6957, 0.3562], ["O", 0.8686, 0.4843, 0.7217], ["O", 0.953, 0.7111, 0.6053], ["O", 0.7742, 0.663, 0.6769], ["O", 0.226, 0.1939, 0.8707], ["O", 0.9407, 0.3584, 0.4784], ["O", 0.2461, 0.548, 0.4613], ["Ti", 0.2805, 0.2746, 0.5271], ["Ti", 0.5951, 0.9653, 0.4657], ["O", 0.5528, 0.9021, 0.543], ["Ti", 0.816, 0.0092, 0.8037], ["O", 0.0657, 0.4404, 0.7837], ["O", 0.545, 0.1333, 0.8839], ["O", 0.169, 0.6506, 0.5534], ["O", 0.7542, 0.1166, 0.4828], ["Si", 0.2233, 0.2937, 0.3932], ["Si", 0.2524, 0.6557, 0.6596], ["O", 0.5189, 0.6306, 0.7508], ["O", 0.4789, 0.1066, 0.6494], ["Si", 0.1457, 0.119, 0.8161], ["O", 0.2168, 0.1702, 0.3575], ["O", 0.901, 0.8977, 0.5529], ["O", 0.8954, 0.5769, 0.5033], ["O", 0.8499, 0.4195, 0.3165], ["O", 0.1129, 0.6747, 0.4566], ["O", 0.9188, 0.6303, 0.3907], ["O", 0.6752, 0.1518, 0.5943], ["O", 0.3084, 0.6817, 0.2252], ["O", 0.7663, 0.0926, 0.8514], ["Ti", 0.4842, 0.9557, 0.6021], ["O", 0.4166, 0.528, 0.2689], ["O", 0.1555, 0.7229, 0.7998], ["O", 0.1766, 0.9983, 0.8018], ["O", 0.2407, 0.2807, 0.4563], ["O", 0.696, 0.2467, 0.6966], ["O", 0.1102, 0.6534, 0.6676], ["O", 0.6659, 0.8266, 0.8395], ["Ti", 0.0068, 0.6125, 0.3266], ["O", 0.6589, 0.3772, 0.6132], ["O", 0.343, 0.032, 0.3012], ["Ti", 0.8743, 0.909, 0.4795], ["O", 0.6874, 0.6398, 0.5628], ["O", 0.2012, 0.2377, 0.7715], ["O", 0.707, 0.5293, 0.7846], ["O", 0.3003, 0.6547, 0.7224], ["Ti", 0.6132, 0.4493, 0.553], ["O", 0.3767, 0.6828, 0.826], ["O", 0.0877, 0.523, 0.2879], ["Ti", 0.7107, 0.0859, 0.3245], ["O", 0.4901, 0.2281, 0.388], ["O", 0.5819, 0.914, 0.2993], ["Ti", 0.0095, 0.0807, 0.5958], ["O", 0.5582, 0.9664, 0.7816], ["Ti", 0.5017, 0.5237, 0.3288], ["O", 0.6218, 0.175, 0.3119], ["Ti", 0.9515, 0.6483, 0.6783], ["O", 0.3559, 0.4288, 0.3718], ["O", 0.6661, 0.8103, 0.6194], ["O", 0.3721, 0.7908, 0.6321], ["O", 0.6846, 0.3097, 0.5181], ["O", 0.1593, 0.7558, 0.3613], ["O", 0.1832, 0.3697, 0.5474], ["O", 0.6535, 0.9698, 0.3931], ["O", 0.7358, 0.376, 0.4152], ["O", 0.224, 0.522, 0.6262], ["O", 0.6849, 0.834, 0.4821], ["O", 0.3623, 0.9669, 0.5616], ["Ti", 0.0643, 0.3439, 0.6167], ["O", 0.3842, 0.1839, 0.4972], ["Ti", 0.0779, 0.7995, 0.4223], ["Ti", 0.2517, 0.5506, 0.5346], ["O", 0.4952, 0.0511, 0.4667], ["O", 0.5655, 0.4018, 0.7085], ["Ti", 0.5989, 0.7606, 0.5495], ["O", 0.6067, 0.4456, 0.3178], ["O", 0.4386, 0.3778, 0.5682], ["O", 0.0416, 0.4951, 0.3856], ["O", 0.6032, 0.9778, 0.676], ["O", 0.7253, 0.8714, 0.7451], ["O", 0.2481, 0.9722, 0.419], ["O", 0.1082, 0.2174, 0.6421], ["Ti", 0.6778, 0.3445, 0.342], ["O", 0.4159, 0.8007, 0.4241], ["Ti", 0.5265, 0.771, 0.786], ["Ti", 0.9258, 0.2178, 0.4374], ["Ti", 0.9175, 0.5014, 0.4395], ["O", 0.8463, 0.1232, 0.7423], ["O", 0.3285, 0.9331, 0.7252], ["Ti", 0.5076, 0.0501, 0.7212], ["Ti", 0.2398, 0.6559, 0.4093], ["O", 0.1289, 0.8662, 0.5052], ["O", 0.967, 0.6961, 0.2745], ["Ti", 0.6758, 0.3669, 0.7534], ["Ti", 0.2705, 0.5576, 0.277], ["Ti", 0.8168, 0.2617, 0.5427], ["O", 0.0208, 0.7974, 0.7199], ["Ti", 0.2161, 0.6089, 0.7872], ["O", 0.0785, 0.2895, 0.3838], ["O", 0.8688, 0.1887, 0.2858], ["Ti", 0.572, 0.2819, 0.4608], ["O", 0.4327, 0.6256, 0.5439], ["Ti", 0.5199, 0.8051, 0.3579], ["O", 0.7747, 0.3017, 0.7993], ["H", 0.1699, 0.287, 0.2817], ["H", 0.9276, 0.6849, 0.2394], ["H", 0.4343, 0.0583, 0.2896], ["H", 0.2649, 0.7355, 0.2241], ["H", 0.1745, 0.2216, 0.7343], ["H", 0.1945, 0.1428, 0.9036], ["H", 0.4707, 0.151, 0.8826], ["H", 0.644, 0.8284, 0.8769]]}, "definitions": "The barrier for holes is the channel's valence edge less the insulator's, and that for electrons is the insulator's conduction edge less the channel's. By our own rule, the glass's valence edge passes over one filled level for every 20 anions, which in oxides usually puts it 0.2 to 0.7 eV under the highest, and with nitrogen can put it further. Its conduction edge passes over up to as many empty levels that are spread over fewer than ten atoms.", "run_times": ["r²SCAN and HSE06 on the channel in our DFT code, 2 runs (3 to 12 atoms): 24 to 45 s each on 16 vCPUs (AMD EPYC, Intel Xeon).", "melt, quench and vibrations of the glass with PET-MAD, 6 runs (108 atoms): 3,238 to 3,544 s each on 4 vCPUs (AMD EPYC).", "r²SCAN relaxation of the glass in our DFT code, 6 runs (108 atoms): 211 to 749 s each on 16 vCPUs (AMD EPYC, Intel Xeon).", "levels of the glass in our DFT code, once with HSE06 and twice with dielectric-dependent PBE0, 6 runs (108 atoms): 334 to 877 s each on 16 vCPUs (AMD EPYC, Intel Xeon).", "melt and quench of the film with PET-MAD, 16 runs (135 atoms): 866 to 2,298 s each on 4 vCPUs (AMD EPYC, Intel Xeon).", "relaxation of the sheet on the film with PET-MAD and D3, 16 runs (171 atoms): 312 to 675 s each on 4 vCPUs (AMD EPYC, Intel Xeon).", "r²SCAN+rVV10 relaxation of the stack in our DFT code, 16 runs (171 atoms): 94 to 310 s each on 16 vCPUs (AMD EPYC, Intel Xeon)."]}